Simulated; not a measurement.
{"formula": "CuGeO3", "space_group": "Pmma", "property": "a calculation that gave no result", "of": {"calculation": "magnetocrystalline anisotropy", "settings": {"functional": "r2SCAN", "self-consistent": false}}, "method": {"name": "magnetocrystalline anisotropy, for the crystal as relaxed in r²SCAN+U (U = 3 eV on Cu)", "program": "dft"}, "notes": ["The remaining notes are on the crystal's structure and ground state.", "In our tests on ten oxides and oxychlorides of divalent Cu, the gap in r²SCAN with a U missed measured ones by 0.4 eV on average, and was from 1.0 too narrow to 0.4 too wide.", "r²SCAN+U can choose the wrong magnetic order, or give one to a crystal that really has none."], "structure": {"cell": {"a": 8.473, "b": 2.949, "c": 4.831}, "sites": [["Cu", "2a", 0, 0, 0], ["Ge", "2f", 0.25, 0.5, 0.4248], ["O", "2e", 0.25, 0, 0.6311], ["O", "4j", 0.0818, 0.5, 0.2168]], "relaxed_in": "r²SCAN+U (U = 3 eV on Cu)", "starting_structure": "a calculated one from the Open Quantum Materials Database"}, "ground_state": {"method": "r²SCAN+U", "program": "dft", "energy_above_hull_meV_per_atom": 19, "magnetic_order": "antiferromagnetic"}, "notes_on_the_results": {"notes": ["The anisotropy is not settled, since the spins' response to spin–orbit coupling could not be solved in second variation. Self-consistent runs, which don't need that response, weren't made.", "The remaining notes are on the crystal's structure and ground state.", "The crystal's relaxation began in space group P2_1/c with 20 atoms in the primitive cell, and ended within 0.03 Å of the higher symmetry of space group Pmma."]}, "run_times": {"this_calculation": ["r²SCAN single point with force-theorem magnetic anisotropy, stopped by an error (20 atoms, 54 k-points, spin-polarised): 54 s on 16 vCPUs (Intel Xeon).", "r²SCAN single point (20 atoms, 54 k-points, spin-polarised): 35 s on 4 vCPUs (Intel Xeon).", "pymatgen, Ewald sums of magnetic dipoles: 1 s on 4 vCPUs (AMD EPYC).", "Together these used 17 vCPU-minutes."]}}